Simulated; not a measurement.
{"material": "amorphous SiO₂/largely crystalline HfO₂ with an oxide layer of 75% Ge and 25% Ta", "family": "dipole layers between amorphous silica and largely crystalline hafnia", "design": {"dopant": "Ta", "codopant": "Ge", "share": 75}, "added_cations_1e14_per_cm2": {"Ge": 5.44, "Ta": 1.81}, "method": "Learned potentials made this structure. NEP89 quenched the two films, and PET-MAD relaxed them, and then, with every mass set to 25 u, melted the middle of the stack at 5000 K, held it at 3200 K for 4.5 ps, cooled it to 1400 K in 9 ps and then to 100 K, and relaxed it. r²SCAN at 500 eV (PAW, Γ point, dipole correction) then relaxed it for up to 12 steps, towards 0.12 eV/Å. Atoms tagged 0 stayed where the potentials put them, and those tagged 2 moved as one body. The undoped stacks' and crystalline oxides' values were calculated beforehand in the DFT code, with the same PAW files. A threshold shift is the vacuum step of a blank, which is the same stack with a layer of HfO₂, less this stack's.", "check_against_measurements": "This method missed its check: for six elements, differences between mean shifts were 0.32 V off, where 0.25 was allowed and predicting no change gives 0.44. That supports a large change's direction, and not its size. The other quantities are unchecked. No measured shift was compared for Ge.", "limits": "There is no silicon channel, gate metal or fixed charge, and the layer was put at the interface by hand. The potentials have no explicit long-range electrostatics. PET-MAD's energies favour large dipoles more than r²SCAN's do, so it probably exaggerates differences between layers. The slab's free faces can set its gap. The melt's height is fixed by an assumed volume for each oxide, which the added thickness mostly repeats.", "note": "This is one small glass. Its step scatters from glass to glass by 0.6 to 1.2 V, depending on the layer, so only the mean of many is a prediction. A state's shares are as the DFT code divides it among the atoms, and another division would give other shares.", "zero_of_the_shifts": "The blank only adds HfO₂ to HfO₂, which should shift nothing, yet its vacuum step lies 0.26 ± 0.05 V from that of the stack with no layer, for an unknown cause. So the zero of these shifts is unsure by about that much, and those from the blank were mostly more negative than the measured ones. This layer's mean shift is negative from the blank and positive from the stack with no layer, so the calculation doesn't show which way it moves a threshold.", "threshold_shift_of_all_cells_V": {"mean": -0.209, "standard_error": 0.072, "cells": 126, "mean_from_the_stack_with_no_layer": 0.06}, "r2SCAN": {"vacuum_step_hafnia_less_silica_eV": -1.572, "slab_gap_eV": 3.648, "highest_filled_state_shares": {"Si": 0.0, "O": 0.96, "Hf": 0.04, "Ta": 0.0, "Ge": 0.0}, "lowest_empty_state_shares": {"Si": 0.02, "O": 0.53, "Hf": 0.2, "Ta": 0.05, "Ge": 0.19}, "threshold_shift_V": -0.122, "largest_force_left_eV_per_angstrom": 0.425, "dopants": {"Ge": {"effective_coordination_number": 4.07, "oxygen_bond_angstrom": 1.762, "share_of_its_oxygens_on_Si": 0.43, "share_of_its_oxygens_on_Hf": 0.33}, "Ta": {"effective_coordination_number": 4.99, "oxygen_bond_angstrom": 1.939, "share_of_its_oxygens_on_Si": 0.45, "share_of_its_oxygens_on_Hf": 0.36}}, "Si_O_Si_bridges": 39, "oxygens_on_one_Si": 18, "O_O_bonds": 0}, "structure_from_the_learned_potentials": {"cell_angstrom": [10.5, 10.5, 29.0], "elements": "Si O O O O O Si O O O O O Si Si O Si O O O Si O O O Si O Si Si Si O O Si Si O Si Si Si O O O Si Si O Si O O Si O O O O O Si O Si O O O O Si O Si O Si O O O O O O O O O O O O O O O Hf Hf O O O O O Hf Hf Hf Hf O O O O O O O Hf O Hf Hf O Hf O Hf Hf O O O O O Hf O O O O O O Hf O O O Hf O O Hf Hf O Hf O O Hf O Hf Hf O Hf O O O O O O Hf Hf O O Ta O Ge O O O O O O O Ge Ge O Ge O O O O Ge O O Ge Ta", "tags": "1101111100111111100001001000011101100010000010000010101010100010111001111112221212212121112122112122222122211121121221121211111222122122111222111111111111111111111111111", "positions_angstrom": [[0.392, 0.783, 11.162], [9.232, 5.525, 11.936], [5.498, 1.942, 7.651], [5.18, 8.09, 14.404], [1.951, 0.436, 10.961], [3.657, 7.795, 9.768], [2.497, 6.79, 9.302], [9.711, 5.526, 14.727], [8.62, 5.064, 6.552], [3.021, 6.167, 7.858], [3.812, 1.576, 12.402], [6.838, 5.314, 11.122], [4.927, 8.543, 10.399], [5.221, 1.888, 13.151], [1.337, 5.297, 13.149], [6.384, 4.475, 12.434], [3.042, 7.234, 12.819], [2.45, 4.68, 5.649], [6.457, 4.384, 7.88], [3.416, 8.642, 6.113], [3.221, 0.674, 7.291], [8.344, 5.787, 9.102], [1.993, 8.897, 6.908], [6.089, 3.212, 6.829], [1.379, 5.455, 15.983], [8.752, 9.887, 7.174], [2.376, 6.126, 6.343], [6.188, 8.374, 7.663], [5.011, 3.895, 5.826], [3.857, 1.736, 9.767], [1.776, 6.465, 12.134], [3.507, 0.792, 11.028], [9.232, 0.253, 5.874], [8.241, 6.061, 10.702], [8.685, 5.579, 13.506], [0.744, 7.982, 7.435], [3.233, 3.182, 7.644], [9.786, 8.64, 7.346], [1.097, 7.565, 8.967], [7.53, 5.58, 7.667], [8.826, 3.444, 6.453], [0.48, 1.343, 7.492], [0.002, 1.269, 5.932], [3.533, 9.895, 5.082], [2.174, 5.893, 10.637], [3.462, 3.5, 6.045], [7.404, 2.807, 5.981], [4.726, 8.61, 7.046], [8.807, 0.345, 8.493], [3.287, 2.171, 5.138], [5.969, 2.942, 12.151], [3.953, 1.818, 8.193], [0.496, 3.249, 14.68], [2.821, 0.724, 5.685], [2.915, 3.814, 14.559], [9.991, 2.781, 5.525], [4.447, 9.999, 10.884], [9.069, 2.975, 7.995], [9.115, 1.054, 17.014], [6.768, 6.92, 7.245], [9.789, 1.638, 8.552], [0.836, 6.633, 6.505], [1.506, 4.548, 14.58], [7.237, 9.408, 7.0], [5.535, 7.784, 11.696], [10.368, 1.856, 10.053], [7.566, 4.41, 13.551], [3.229, 7.18, 5.431], [1.272, 0.677, 5.171], [8.454, 7.679, 10.848], [3.556, 0.224, 18.11], [6.083, 8.593, 9.265], [0.78, 6.336, 18.288], [1.311, 3.712, 19.066], [1.225, 0.563, 18.992], [10.102, 5.362, 23.869], [2.045, 5.368, 23.908], [7.613, 3.62, 22.1], [2.548, 2.052, 18.488], [0.897, 0.112, 23.489], [7.857, 6.991, 13.737], [10.139, 3.611, 21.911], [2.046, 8.861, 23.908], [3.398, 3.705, 17.452], [4.846, 5.374, 23.85], [10.023, 0.015, 19.797], [3.477, 8.866, 22.373], [9.726, 3.494, 19.415], [2.587, 5.31, 18.4], [6.876, 10.352, 19.543], [4.848, 1.873, 23.851], [0.831, 8.723, 19.796], [10.139, 7.114, 21.912], [4.888, 7.118, 21.891], [6.837, 7.031, 19.567], [9.179, 5.34, 20.176], [8.73, 5.369, 22.396], [3.24, 7.32, 18.144], [8.729, 1.869, 22.395], [0.897, 7.114, 23.49], [7.615, 7.121, 22.1], [6.138, 0.122, 23.483], [4.847, 8.871, 23.847], [2.362, 9.161, 18.603], [0.898, 3.613, 23.49], [2.359, 0.114, 22.09], [4.887, 3.617, 21.895], [0.648, 7.602, 12.004], [10.075, 9.94, 10.816], [3.437, 5.601, 20.164], [6.139, 3.62, 23.483], [9.18, 1.789, 20.292], [8.843, 8.791, 20.217], [7.287, 5.371, 23.913], [3.501, 1.752, 20.219], [2.361, 3.617, 22.093], [10.102, 8.87, 23.867], [7.446, 8.765, 18.513], [6.872, 7.156, 16.73], [2.048, 1.863, 23.908], [5.378, 1.938, 18.475], [6.139, 7.121, 23.48], [5.142, 5.873, 18.127], [8.948, 7.236, 18.107], [4.796, 7.156, 19.739], [4.908, 7.422, 16.628], [2.132, 0.143, 14.263], [3.478, 1.866, 22.376], [7.289, 1.873, 23.918], [7.611, 0.123, 22.101], [7.269, 5.623, 18.082], [7.286, 8.872, 23.914], [3.477, 5.368, 22.375], [4.976, 0.298, 19.646], [2.358, 7.116, 22.088], [8.729, 8.872, 22.394], [5.397, 8.729, 18.263], [7.629, 3.656, 18.949], [9.732, 7.94, 15.742], [4.886, 0.119, 21.894], [10.106, 1.863, 23.864], [10.137, 0.11, 21.909], [10.068, 7.131, 19.794], [4.481, 3.996, 15.743], [5.975, 0.404, 13.23], [0.195, 1.315, 12.701], [10.152, 6.237, 16.554], [6.362, 4.062, 16.749], [6.747, 2.667, 17.772], [9.091, 10.173, 17.928], [7.574, 1.483, 16.775], [7.344, 9.472, 15.291], [4.627, 10.158, 15.784], [9.886, 2.213, 17.8], [9.104, 4.892, 17.26], [5.169, 2.456, 14.637], [2.869, 10.476, 15.889], [8.538, 8.387, 14.566], [2.138, 9.072, 16.603], [4.735, 7.012, 13.041], [5.141, 5.313, 13.102], [4.26, 5.938, 15.569], [2.056, 1.498, 16.339], [9.833, 0.721, 15.566], [5.796, 9.795, 14.535], [3.754, 8.96, 20.209], [9.238, 9.27, 13.239], [9.708, 8.523, 11.719], [0.72, 1.408, 14.523]]}, "structure_after_r2SCAN": {"cell_angstrom": [10.5, 10.5, 29.0], "elements": "Si O O O O O Si O O O O O Si Si O Si O O O Si O O O Si O Si Si Si O O Si Si O Si Si Si O O O Si Si O Si O O Si O O O O O Si O Si O O O O Si O Si O Si O O O O O O O O O O O O O O O Hf Hf O O O O O Hf Hf Hf Hf O O O O O O O Hf O Hf Hf O Hf O Hf Hf O O O O O Hf O O O O O O Hf O O O Hf O O Hf Hf O Hf O O Hf O Hf Hf O Hf O O O O O O Hf Hf O O Ta O Ge O O O O O O O Ge Ge O Ge O O O O Ge O O Ge Ta", "tags": "1101111100111111100001001000011101100010000010000010101010100010111001111112221212212121112122112122222122211121121221121211111222122122111222111111111111111111111111111", "positions_angstrom": [[0.42, 0.663, 11.057], [9.229, 5.44, 11.751], [5.498, 1.942, 7.651], [4.988, 8.21, 14.334], [1.979, 0.327, 10.885], [3.619, 7.752, 9.794], [2.478, 6.759, 9.286], [9.848, 5.388, 14.398], [8.62, 5.064, 6.552], [3.021, 6.167, 7.858], [3.865, 1.453, 12.345], [6.82, 5.29, 10.949], [4.927, 8.419, 10.442], [5.324, 1.845, 12.928], [1.328, 5.05, 12.944], [6.364, 4.389, 12.216], [2.951, 7.092, 12.756], [2.45, 4.68, 5.649], [6.457, 4.384, 7.88], [3.416, 8.642, 6.113], [3.221, 0.674, 7.291], [8.422, 5.785, 9.02], [1.993, 8.897, 6.908], [6.089, 3.212, 6.829], [1.281, 5.215, 15.851], [8.752, 9.887, 7.174], [2.376, 6.126, 6.343], [6.188, 8.374, 7.663], [5.011, 3.895, 5.826], [3.871, 1.684, 9.758], [1.732, 6.306, 12.034], [3.53, 0.682, 10.972], [9.232, 0.253, 5.874], [8.224, 6.037, 10.589], [8.684, 5.47, 13.301], [0.744, 7.982, 7.435], [3.233, 3.182, 7.644], [9.786, 8.64, 7.346], [1.087, 7.558, 8.964], [7.53, 5.58, 7.667], [8.826, 3.444, 6.453], [0.48, 1.343, 7.492], [0.002, 1.269, 5.932], [3.533, 9.895, 5.082], [2.137, 5.778, 10.536], [3.462, 3.5, 6.045], [7.404, 2.807, 5.981], [4.726, 8.61, 7.046], [8.807, 0.345, 8.493], [3.287, 2.171, 5.138], [6.026, 2.85, 11.85], [3.953, 1.818, 8.193], [0.291, 3.026, 14.552], [2.821, 0.724, 5.685], [2.684, 3.534, 14.427], [9.991, 2.781, 5.525], [4.494, 9.914, 10.856], [9.069, 2.975, 7.995], [8.919, 0.852, 16.752], [6.768, 6.92, 7.245], [9.789, 1.638, 8.552], [0.836, 6.633, 6.505], [1.278, 4.34, 14.405], [7.237, 9.408, 7.0], [5.436, 7.645, 11.77], [10.391, 1.81, 10.039], [7.545, 4.328, 13.346], [3.229, 7.18, 5.431], [1.272, 0.677, 5.171], [8.406, 7.648, 10.787], [3.411, 0.044, 17.828], [6.07, 8.48, 9.282], [0.476, 5.947, 18.072], [1.119, 3.428, 18.815], [1.035, 0.281, 18.658], [9.873, 5.076, 23.575], [1.816, 5.082, 23.614], [7.384, 3.334, 21.806], [2.367, 1.828, 18.21], [0.668, -0.174, 23.194], [7.859, 6.863, 13.644], [9.91, 3.326, 21.617], [1.817, 8.576, 23.614], [3.236, 3.468, 17.15], [4.618, 5.088, 23.556], [9.825, -0.282, 19.487], [3.248, 8.581, 22.079], [9.532, 3.204, 19.255], [2.346, 5.004, 18.112], [6.68, 10.099, 19.224], [4.619, 1.587, 23.557], [0.596, 8.436, 19.355], [9.91, 6.828, 21.618], [4.659, 6.833, 21.597], [6.531, 6.746, 19.25], [8.99, 5.065, 19.929], [8.501, 5.084, 22.102], [2.861, 7.046, 17.922], [8.5, 1.584, 22.101], [0.668, 6.829, 23.196], [7.386, 6.836, 21.806], [5.909, -0.164, 23.189], [4.618, 8.585, 23.553], [2.225, 8.966, 18.31], [0.67, 3.328, 23.196], [2.13, -0.172, 21.796], [4.658, 3.331, 21.601], [0.589, 7.44, 11.954], [10.143, 9.812, 10.649], [3.247, 5.291, 19.873], [5.91, 3.335, 23.189], [8.948, 1.481, 20.015], [8.611, 8.522, 19.922], [7.058, 5.086, 23.619], [3.276, 1.482, 19.944], [2.132, 3.331, 21.799], [9.873, 8.584, 23.573], [7.192, 8.5, 18.189], [6.554, 7.138, 16.535], [1.82, 1.577, 23.614], [5.253, 1.753, 18.327], [5.91, 6.836, 23.186], [4.778, 5.708, 17.689], [8.695, 6.969, 17.837], [4.513, 6.875, 19.448], [4.476, 7.36, 16.389], [2.078, -0.076, 14.039], [3.249, 1.58, 22.082], [7.06, 1.587, 23.624], [7.382, -0.163, 21.807], [6.975, 5.452, 17.654], [7.058, 8.587, 23.62], [3.248, 5.083, 22.081], [4.803, 0.063, 19.371], [2.13, 6.831, 21.794], [8.5, 8.586, 22.1], [5.079, 8.539, 18.056], [7.521, 3.479, 18.618], [9.708, 7.788, 15.59], [4.657, -0.166, 21.6], [9.878, 1.578, 23.57], [9.908, -0.176, 21.615], [9.821, 6.86, 19.52], [4.317, 3.967, 15.395], [6.163, 0.421, 13.067], [0.154, 1.125, 12.591], [9.98, 6.028, 16.326], [6.095, 3.858, 16.537], [6.574, 2.46, 17.517], [8.852, 9.96, 17.652], [7.397, 1.326, 16.461], [7.334, 9.35, 15.132], [4.735, 10.617, 15.47], [9.688, 2.004, 17.565], [8.692, 4.773, 16.653], [5.221, 2.58, 14.336], [2.984, 10.358, 15.563], [8.541, 8.298, 14.401], [2.75, 8.731, 16.21], [4.615, 6.835, 13.148], [5.075, 5.134, 12.868], [4.21, 5.948, 14.973], [1.933, 1.201, 16.128], [9.717, 0.469, 15.368], [5.826, 9.807, 14.356], [3.45, 8.698, 19.926], [9.258, 9.184, 13.102], [9.733, 8.437, 11.584], [0.656, 1.199, 14.409]]}, "run_times": ["melt and quench of 2 cells with the learned potential PET-MAD, 64 runs (169 atoms): 2,138 to 6,758 s each on 4 vCPUs (AMD EPYC, Intel Xeon).", "r²SCAN relaxation, 127 runs (169 atoms): 109 to 902 s each on 16 vCPUs (AMD EPYC, Intel Xeon).", "HSE06 single point, 4 runs (169 atoms): 449 to 876 s each on 16 vCPUs (AMD EPYC, Intel Xeon)."]}